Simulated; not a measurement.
{"formula": "Ca2MnF6", "space_group": "P4_2/mnm", "property": "band gap", "method": {"name": "HSE06, without phonons or spin–orbit coupling", "program": "dft", "known_error": "We have no test on such salts of divalent manganese, and in our tests on ten ionic halides without moments, to which it gave 4 to 6 eV, HSE06 was 1.1 to 2.6 eV narrower than the measured band gap."}, "notes": ["The least direct gap is taken within one spin.", "Excitations within a partly filled d shell can absorb light far below this gap.", "The remaining notes are on the crystal's structure and ground state.", "r²SCAN+U can choose the wrong magnetic order, or give one to a crystal that really has none."], "caution": "The crystal's structure or ground state is in some doubt; see the notes after the results.", "values": {"band_gap_eV": 5.42, "gap_type": "indirect", "valence_top_at": "R", "conduction_bottom_at": "Γ", "least_direct_gap_eV": 5.59, "least_direct_gap_at": "Γ", "sizes_of_the_largest_moments_within_atomic_spheres_μB": {"Mn": 4.3}}, "structure": {"cell": {"a": 5.075, "c": 10.419}, "sites": [["Ca", "4e", 0, 0, 0.3339], ["Mn", "2a", 0, 0, 0], ["F", "4f", 0.2961, 0.2961, 0], ["F", "8j", 0.3113, 0.3113, 0.3405]], "relaxed_in": "r²SCAN+U (U = 1.7 eV on Mn)", "starting_structure": "a calculated one from the Alexandria database"}, "ground_state": {"method": "r²SCAN+U", "program": "dft", "energy_above_hull_meV_per_atom": 60, "band_gap_eV": 4.26, "magnetic_order": "ferromagnetic", "kind_of_order_is_decided_in_this_method": false}, "notes_on_the_results": {"notes": ["Both edges belong to the majority spin.", "The remaining notes are on the crystal's structure and ground state.", "The magnetic order is undecided, since the lowest states are too close to rank with confidence.", "The gap depends on the order: in r²SCAN+U and on the same k-points, another state, with opposed spins and no net moment, has a gap that is 0.24 eV wider."]}, "run_times": {"this_property": ["HSE06 single point with band energies (18 atoms, 18 k-points, bands at 4 k-points, spin-polarised): 33 s on 16 vCPUs (Intel Xeon)."]}}